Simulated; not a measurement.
{"film": "Rh", "face": "Rh(111)", "precursor": "Rh(CH2CHCHCH2)Cp", "co_reactants": ["NH3"], "abbreviations": {"CpH": "cyclopentadiene, C5H6", "Cp": "cyclopentadienyl, C5H5"}, "about": "A calculated cycle of thermal atomic layer deposition (ALD), in growth on one face of the film itself, so it says nothing of nucleation on another material. Its values are calculated, and use a measurement only where they say so. The precursor and the process may never have been tried, and volatility wasn't calculated. * marks an adsorbed species, (g) a gas and (s) a solid. Formulas show which atoms are joined, and no multiple bonds.", "caveat": "In rev-vdW-DF2's tests of this slab with Cl, CO and an adatom, a finer k-mesh than the energies' moved an energy of adsorption by up to 0.01 eV (0.6%), a wider cell (where the site was the same) by 0.04 eV (2.1%), and more held layers by 0.06 eV (3.0%), where the percentages are of those energies' mean size. The clean slab has no moment in rev-vdW-DF2, but r²SCAN+rVV10 has a magnetic state that is 3 meV an atom lower, which isn't used.", "series": ["Thermal ALD on Rh(111) with NH3, in which the metal's precursor changes", "Thermal ALD on Rh(111) from Rh(CH2CHCHCH2)Cp, in which the co-reactant changes", "Thermal ALD from Rh(CH2CHCHCH2)Cp and NH3, in which the film or its face changes"], "conditions": "Rh(CH2CHCHCH2)Cp at 10 Pa for 2 s, then NH3 at 100 Pa for 10 s, each followed by 5 s in vacuum.", "method": {"slab": "The slab was cut from the crystal at rev-vdW-DF2's lattice (a = 3.811 Å), and is 6.6 Å thick, with its lowest 50% of atoms held.", "dft": "Plane-wave PAW DFT in our DFT code. Each adsorbed fragment and each step was calculated alone on a slab about 11 to 14 Å wide. Learned potentials proposed poses and paths, and rev-vdW-DF2 gave the structures and the adsorbates' harmonic vibrations. r²SCAN+rVV10, optB88-vdW and RPBE are single points on those. optB88-vdW is close kin to rev-vdW-DF2, so their agreement shows little. RPBE has no dispersion, and can leave a molecule unbound on those structures, which acts as a false barrier to its landing, so its kinetics means little for bulky precursors.", "network": "The steps were listed by rule: the loss of each ligand, the scissions of small fragments, chosen transfers of H and of ligands, and the ways to volatile products. A step outside that list may be faster. A metal complex or silane that any of our cycles doses is taken only in the pose in which it lands, even where a step makes it on the face. Some have a form that is lower by 0.2 to about 2 eV, so such a step can be far too slow. A larger ligand breaks down only by the one or two routes that a rough search with the learned potential PET-MAD found easiest, and takes H in one order. That choice matters: for one Ru precursor, adding other cycles' carbon fragments cut the growth 7 to 600 times, and the precursor's own deposition thousands of times.", "rates": "Harmonic transition-state theory, on the adsorbates' own modes less a saddle's lowest, with those under 50 cm⁻¹ raised to that, and ideal gases with their full entropy. There's no tunnelling, and equivalent paths count once. Diffusion and a molecule's landing in its adsorbed state are assumed to have no barrier. An atom joins or leaves a solid, with no barrier, as a bare adatom. On a flat face a lone one usually lies well above the solid, so the last ligand may leave more easily at a real step or island. A metal atom can also do so with one of the face's O, as at a kink, and in a further run with one halogen. Either can give etching, which may or may not be real. Where DFT's layers of a compound film's own elements, or of Al or Zn, gather into islands, atoms also pass straight between those and the solids, which can speed etching as well as growth, though a step's values are a lone adatom's. Other atoms first have to leave theirs.", "simulation": "Our own mean-field rate equations, with 15 sites a nm² and nothing fitted to measurements, ran from the clean face for up to 100 cycles. Residues can go on building up for thousands, so even a growth that isn't marked as still changing may later fall, or stop. By-products never return, one with a metal, Si or B but no C or H leaves no faster than its vapour pressure in that functional allows (where it isn't also a reactant, and the calculated solids and 100 Pa of O2 can make it up; RPBE's is often many powers of ten above the others', and can give false etching), and the face keeps its structure. In a cycle, residues stay on top and block the face, and a solid that their chemical potentials favour is only noted. The precursor was also run by itself, on the steps that all its cycles on this face share, and once more with its metal's carbides, nitrides, oxides and phosphides free to grow and one atomic layer of the film within reach. Any carbon of its own can also become graphite, with no barrier, in a third such run, and in no other. In those three its own O, and its N except on a nitride, are crowded as its other fragments are. No other solid has a surface of its own, so the model can miss the growth of an oxide that ends a real window. The cycles ended sooner only where they repeated exactly, or were very slow to integrate. Any others are marked as still changing if their deposit varied by over 5% plus 0.005 atoms a nm² in the last 30, unless they swing. A swing's mean can depend on the time steps. Bare foreign adatoms that are under 1e-20 a site name no solid, unless the face also holds islands of them, or bare carbon chains.", "crowding": "A fragment's binding weakens as in DFT's layers of it, or of one with the same two or more atoms other than H, and steeply beyond the densest, which a small cell can make too sharp for a large ligand. Any other, and NH3, is raised by the layer's spreading pressure times its van der Waals footprint, and if it's volatile by at most its binding. Any attraction in DFT's layers is left out, unless single atoms gather into islands. A gas with a calculated vapour pressure counts as volatile above 1e-4 Pa, a sharp switch that can itself start or stop the growth. Only this cycle's own layers lend their curves, so another cycle on this face may crowd the same fragment differently. A molecule that may lie on top of the layer takes almost no room, so one that evaporates slowly can pile up past a layer. A metal complex's saddle is raised as its reactants are, and any other by the mean of its two sides. There are no hydrogen bonds between unlike species, so NH3 and H2O are hindered too much. In 5678 of our rev-vdW-DF2 calculations of a fragment or a saddle in a layer of another, made after this rule was chosen, the mean rise was 0.52 eV, and 0.80 eV by this rule, whose mean error was 0.50 eV (77% of the rises' mean size). 40% of those layers were of O, CO, Cl or F, and 75% on pure metals. A full layer can jam, since a step's products need their whole size in it, which can give a false lack of growth. Growth can be very sensitive to those sizes: making one residue 7% smaller cut one cycle's a hundredfold, and giving fragments that differ only in H their own sizes, in place of one, moved some onsets by over 200 K, in several functionals alike. The model also assumes that H crowds only H, that bare metal atoms crowd only each other, that a co-reactant's own O, N, halogen, Si, B, Al or Zn species crowd only each other (but for O beside a halide or oxide precursor), and that all the rest crowd each other. In DFT's layers those groups do crowd each other. The assumption stands in for a real layer's defects and for reactions on top of it, so the groups' amounts can add up to more than a real face holds. One further run has a single group. Where a layer was calculated in two cells, and its lone fragment binds more strongly in the wider one than in the narrower, that gain counts as part of the crowding here, also for the fragments that take its curve, and so isn't in the printed steps."}, "checks_against_measurements": ["This model missed our pass mark against published processes (70% of each outcome right, and temperatures within 50 K, better than guessing their median and 75% in order). So did an earlier version, whose cases guided its changes. It ran at its own doses, on flat faces, and is fitted to no case, but wasn't built blind to any. Growth counted, self-limited or not, at any temperature that the paper tried, unless one foreign solid stayed favoured. The figures are rev-vdW-DF2's. Its new cases are too few for a pass. Of 6 processes that grew the metal, it grew it in 3, but all of those are just old cases with one more dose. In 6 that grew an oxide or a nitride, it grew no metal, but nothing else either. For 7 precursors, its temperatures of decomposition were a mean 219 K from the published ones (42% of the absolute temperature; +162 K with its sign), or 120 K (23%; +40 K) if their carbon can become graphite, against 85 K for guessing their median. Many of the published ones are only upper bounds, and one is disputed. On the old cases, which are no test of the changes, it grew the metal in 19 of the 24 that did (RPBE in 4, and rev-vdW-DF2 in 2 if every adsorbate crowds every other), and wrongly in 3 of the 11 that didn't. It was off by 78 K (16%; +58 K) in 18 lowest reported temperatures of growth, against 47 K for guessing, and by 267 K (50%; +255 K) in 8 of decomposition, or 126 K (24%; +37 K) with graphite, against 86 K. Temperatures outside 50 to 650 °C count as those ends, and without graphite 9 of the 15 precursors didn't decompose below 650 °C. Most of the processes that grew the metal burn the ligands of Ru, Rh or Ir, and none confirms the model's growth from a chloride, or of a silicide or an aluminide.", "Against the tabulated enthalpies of 26 whole reactions of 12 precursors (halides, carbonyls and RuO₄), for each molecule of precursor, the mean absolute error was 1.57 eV (47% of the mean size) in rev-vdW-DF2, 1.59 (47%) in r²SCAN+rVV10, 1.94 (57%) in optB88-vdW and 1.76 (52%) in RPBE. Every one was too far uphill in every method, so the methods' spread doesn't show this error. VASP repeated three of them in all but RPBE, and was a further 0.05 to 0.36 eV uphill (2% to 13% of the error). In rev-vdW-DF2, 93 differences between them of over 0.3 eV (5.1 on average) were 15% off, and 95% had the right sign. So rev-vdW-DF2 missed our pass mark (0.5 eV and 15%). For 3 that burn two precursors' ligands, the mean absolute error was 5.53 eV (8.9% of the mean size) in rev-vdW-DF2, 4.46 (7.1%) in r²SCAN+rVV10, 5.67 (9.1%) in optB88-vdW and 4.88 (7.8%) in RPBE. So rev-vdW-DF2 missed our pass mark (the same).", "Against 15 barriers of small molecules on Ru, Rh, Ir and NiAl, derived from measurements (three are those of functionals that match molecular beams, one of them RPBE), the mean absolute error was 0.41 eV (46% of the mean size) in rev-vdW-DF2, 0.50 (55%) in r²SCAN+rVV10, 0.35 (39%) in optB88-vdW and 0.16 (18%) in RPBE. On average rev-vdW-DF2 put the 7 from the gas 0.56 eV (77%) too low, the 5 splittings on the surface 0.29 eV (31%) too low and the 3 recombinations 0.28 eV (22%) too high. In rev-vdW-DF2, 29 differences between them of over 0.2 eV (0.87 on average) were 58% off, and 86% had the right sign. So rev-vdW-DF2 missed our pass mark (0.2 eV and 25%, with differences under 50% off and 85% right in sign). RPBE met it. Trends between faces are barely tested. No measured case had a halogen, a precursor or a large ligand, or was on Mo or a silicide.", "Against 9 binding energies of H, O and small molecules on Ru, Rh and Ir, derived from measurements, the mean absolute error was 0.33 eV (29% of the mean size) in rev-vdW-DF2, 0.49 (43%) in r²SCAN+rVV10, 0.33 (29%) in optB88-vdW and 0.29 (25%) in RPBE. In rev-vdW-DF2, all of them were too strong. RPBE's error is mostly that of NH₃ and two alkanes, which it binds too weakly or not at all. In rev-vdW-DF2, 7 differences between them of over 0.2 eV (0.61 on average) were 25% off, and 100% had the right sign. So rev-vdW-DF2 missed our pass mark (0.2 eV and 25%, with differences under 50% off and 85% right in sign). Trends between faces are barely tested. No measured case had a halogen, a precursor or a large ligand, or was on Mo or a compound."], "this_network": {"fragments": 72, "steps": {"with a saddle": 102, "with an estimated top": 1}, "layers": 14}, "how_steps_are_given": "Each functional's list is the reaction energy and the barrier (electronic, in eV), and log10 of the rate constant per second at 200, 300 and 400 °C. All are for the bare face, and count from reactants that lie apart, so crowding changes them. A rate is the constant times each reactant's coverage, and a landing's is for one site at its dose's pressure. The bonds and the prefactor are rev-vdW-DF2's, and the prefactor goes with the electronic barrier at 300 °C. The lists of fastest steps rank only scissions, chosen transfers and desorption, and not additions or most other reverse steps, which may be faster.", "cycle": {"simulation": "rev-vdW-DF2's at 400 °C", "outcome": "self-limited growth", "its last cycle's balance for each Rh atom, to two figures, without traces but with side reactions, which an endless supply of gas can make huge": "Rh(CH2CHCHCH2)Cp(g) + 11 NH3(g) → Rh(s) + 8.8 HCN(g) + 17 H2(g) + N2(g)", "route": "One closed route along that cycle's net flows, for one unit of Rh. Others run beside it, so its net reaction needn't be the balance.", "net": {"reaction": "Rh(CH2CHCHCH2)Cp(g) + 9 NH3(g) → Rh(s) + 9 HCN(g) + 29/2 H2(g)", "electronic energy, and free energy at 200, 300 and 400 °C with each gas at 1 bar, in eV": {"rev-vdW-DF2": [18.0, 6.07, 4.27, 2.44], "r²SCAN+rVV10": [20.15, 8.23, 6.43, 4.59], "optB88-vdW": [16.97, 5.05, 3.25, 1.41], "RPBE": [17.03, 5.1, 3.31, 1.47]}, "agreement": "The functionals agree on the sign at 300 °C, where they differ by up to 3.18 eV, or 74% of its mean size.", "by_other_methods": {"about": "Enthalpy at 298 K, partly from measurement. The gases and the solid's free atoms are in each method, in Gaussians, with rev-vdW-DF2's vibrations. The atoms condense by their elements' measured enthalpies of sublimation (CRC Handbook, 2000), and a compound forms from its elements in rev-vdW-DF2. It has no spin–orbit coupling, whose lowering of a heavy atom would put deposition further downhill. No rate or simulation uses it. Against the tabulated enthalpies of 12 reductions of gaseous halides and oxides by H₂, the mean absolute error was 0.46 eV (20% of the mean size) in ωB97M-V, 0.55 (23%) in ωB97M(2) and 0.35 (15%) in CCSD(T). So ωB97M-V missed our pass mark (0.5 eV and 15%). On the 26 reactions by which the slabs' methods were checked, the mean absolute error was 0.72 eV (21% of the mean size) in ωB97M-V, 0.85 (25%) in ωB97M(2) and 0.32 (9.4%) in CCSD(T). On the 3 that burn ligands, the mean absolute error was 1.68 eV (2.7% of the mean size) in ωB97M-V, 1.68 (2.7%) in ωB97M(2) and 0.32 (2.1%) in CCSD(T) (on the 1 that gave a value). No scored case had Rh or Ir.", "enthalpy_at_25_°C_eV": {"CCSD(T)": 13.96, "ωB97M-V": 14.77, "ωB97M(2)": 14.65}}}, "doses": [{"dose": "Rh(CH2CHCHCH2)Cp", "sum": "Rh(CH2CHCHCH2)Cp(g) → Rh(s) + CCHCHCHC* + CCHCHC* + 3 H2(g)", "steps": [{"step": "Rh(CH2CHCHCH2)Cp(g) → Rh(CH2CHCHCH2)(Cp)*", "rev-vdW-DF2": [-2.83, 0.0, 3.7, 3.7, 3.7], "r²SCAN+rVV10": [-3.29, 0.0, 3.7, 3.7, 3.7], "optB88-vdW": [-2.8, 0.0, 3.7, 3.7, 3.7], "RPBE": [-0.57, 0.0, 3.7, 3.7, 3.5]}, {"step": "Rh(CH2CHCHCH2)(Cp)* → Rh(CH2CHCHCH2)* + (Cp)*", "rev-vdW-DF2": [-0.59, 0.0, 12.3, 12.3, 12.3], "r²SCAN+rVV10": [-0.69, 0.0, 12.3, 12.3, 12.3], "optB88-vdW": [-0.6, 0.0, 12.5, 12.5, 12.4], "RPBE": [-0.5, 0.0, 12.6, 12.6, 12.5], "bonds_at_the_saddle": "Rh–C 2.68 Å", "log10_prefactor": 12.3}, {"step": "(Cp)* → CHCHCHCHCH*", "rev-vdW-DF2": [0.36, 1.14, 1.6, 3.6, 5.0], "r²SCAN+rVV10": [0.31, 1.17, 1.3, 3.3, 4.8], "optB88-vdW": [0.44, 1.2, 0.9, 3.0, 4.5], "RPBE": [0.47, 1.23, 0.6, 2.8, 4.3], "bonds_at_the_saddle": "C–C 1.99 Å", "log10_prefactor": 13.6}, {"step": "Rh(CH2CHCHCH2)* → Rh(CH2CHCHCH)* + H*", "rev-vdW-DF2": [-0.21, 0.44, 9.5, 10.0, 10.4], "r²SCAN+rVV10": [-0.3, 0.39, 10.0, 10.5, 10.8], "optB88-vdW": [-0.1, 0.59, 7.9, 8.7, 9.3], "RPBE": [0.11, 0.63, 7.4, 8.3, 8.9], "bonds_at_the_saddle": "C–H 1.60 Å", "log10_prefactor": 13.9}, {"step": "Rh(CH2CHCHCH)* → Rh* + CH2CHCHCH*", "rev-vdW-DF2": [0.23, 0.53, 7.6, 8.6, 9.2], "r²SCAN+rVV10": [0.28, 0.53, 7.5, 8.5, 9.2], "optB88-vdW": [0.24, 0.55, 7.3, 8.3, 9.0], "RPBE": [0.22, 0.6, 6.8, 7.9, 8.6], "bonds_at_the_saddle": "Rh–C 2.73 Å", "log10_prefactor": 13.2}, {"step": "CHCHCHCHCH* → CHCHCHCHC* + H*", "rev-vdW-DF2": [-0.25, 0.33, 10.6, 11.1, 11.4], "r²SCAN+rVV10": [-0.31, 0.31, 10.8, 11.2, 11.5], "optB88-vdW": [-0.2, 0.38, 10.0, 10.6, 11.0], "RPBE": [-0.22, 0.37, 10.2, 10.7, 11.1], "bonds_at_the_saddle": "C–H 1.57 Å", "log10_prefactor": 13.9}, {"step": "CHCHCHCHC* → CCHCHCHC* + H*", "rev-vdW-DF2": [-0.23, 0.39, 10.6, 11.1, 11.6], "r²SCAN+rVV10": [-0.3, 0.35, 11.0, 11.5, 11.9], "optB88-vdW": [-0.21, 0.42, 10.2, 10.8, 11.3], "RPBE": [-0.27, 0.37, 10.8, 11.3, 11.7], "bonds_at_the_saddle": "C–H 1.50 Å", "log10_prefactor": 14.5}, {"step": "CH2CHCHCH* → CH2CHCHC* + H*", "rev-vdW-DF2": [-0.17, 0.39, 10.1, 10.7, 11.1], "r²SCAN+rVV10": [-0.27, 0.33, 10.7, 11.2, 11.5], "optB88-vdW": [-0.09, 0.47, 9.2, 9.9, 10.4], "RPBE": [-0.13, 0.43, 9.6, 10.2, 10.7], "bonds_at_the_saddle": "C–H 1.56 Å", "log10_prefactor": 14.1}, {"step": "CH2CHCHC* → CHCHCHC* + H*", "rev-vdW-DF2": [-0.03, 0.61, 7.8, 8.7, 9.3], "r²SCAN+rVV10": [-0.11, 0.59, 8.1, 8.9, 9.5], "optB88-vdW": [0.13, 0.73, 6.5, 7.6, 8.4], "RPBE": [0.15, 0.76, 6.3, 7.4, 8.2], "bonds_at_the_saddle": "C–H 1.62 Å", "log10_prefactor": 14.1}, {"step": "CHCHCHC* → CCHCHC* + H*", "rev-vdW-DF2": [-0.25, 0.33, 10.8, 11.2, 11.5], "r²SCAN+rVV10": [-0.31, 0.3, 11.0, 11.4, 11.7], "optB88-vdW": [-0.21, 0.38, 10.2, 10.7, 11.1], "RPBE": [-0.23, 0.36, 10.4, 10.9, 11.3], "bonds_at_the_saddle": "C–H 1.57 Å", "log10_prefactor": 14.1}, {"step": "2 H* → H2*, with no saddle by assumption", "times": "3", "note": "Many starts of H2* fell apart as they relaxed on the learned potential PET-MAD, so the simulation lets it split and rejoin with no saddle, beside any path that has one. DFT didn't test that.", "reaction_energy_eV": {"rev-vdW-DF2": 0.57, "r²SCAN+rVV10": 0.62, "optB88-vdW": 0.53, "RPBE": 0.53}}, {"step": "H2* → H2(g)", "times": "3", "rev-vdW-DF2": [0.47, 0.47, 9.4, 10.2, 10.7], "r²SCAN+rVV10": [0.65, 0.65, 7.4, 8.6, 9.3], "optB88-vdW": [0.39, 0.39, 10.3, 10.9, 11.3], "RPBE": [0.22, 0.22, 12.0, 12.3, 12.6], "log10_prefactor": 14.3}, {"step": "Rh* → Rh(s)", "reaction_energy_eV": {"rev-vdW-DF2": -1.55, "r²SCAN+rVV10": -1.62, "optB88-vdW": -1.47, "RPBE": -1.36}}]}, {"dose": "NH3", "sum": "CCHCHCHC* + CCHCHC* + 9 NH3(g) → 9 HCN(g) + 23/2 H2(g)", "steps": [{"step": "CCHCHCHC* → CHCHCHC* + C*", "rev-vdW-DF2": [0.58, 1.68, -4.7, -1.6, 0.5], "r²SCAN+rVV10": [0.44, 1.68, -4.7, -1.7, 0.5], "optB88-vdW": [0.71, 1.69, -4.8, -1.8, 0.4], "RPBE": [0.76, 1.72, -5.2, -2.0, 0.2], "bonds_at_the_saddle": "C–C 2.31 Å", "log10_prefactor": 13.1}, {"step": "CHCHCHC* → CCHCHC* + H*", "values": "as above"}, {"step": "CCHCHC* → CHCHC* + C*", "times": "2", "rev-vdW-DF2": [0.54, 1.53, -2.7, 0.0, 2.0], "r²SCAN+rVV10": [0.39, 1.54, -2.8, 0.0, 1.9], "optB88-vdW": [0.56, 1.56, -3.1, -0.3, 1.7], "RPBE": [0.59, 1.58, -3.3, -0.4, 1.6], "bonds_at_the_saddle": "C–C 2.08 Å", "log10_prefactor": 13.5}, {"step": "CHCHC* → CHC* + CH*", "times": "2", "rev-vdW-DF2": [-0.07, 1.14, 2.0, 4.1, 5.5], "r²SCAN+rVV10": [-0.16, 1.19, 1.5, 3.6, 5.1], "optB88-vdW": [0.0, 1.17, 1.7, 3.8, 5.2], "RPBE": [-0.01, 1.18, 1.6, 3.7, 5.2], "bonds_at_the_saddle": "C–C 2.00 Å", "log10_prefactor": 14.1}, {"step": "NH3(g) → NH3*", "times": "9", "rev-vdW-DF2": [-1.14, 0.0, 5.3, 5.2, 5.2], "r²SCAN+rVV10": [-1.26, 0.0, 5.3, 5.2, 5.2], "optB88-vdW": [-1.13, 0.0, 5.3, 5.2, 5.2], "RPBE": [-0.59, 0.0, 5.3, 5.2, 5.2]}, {"step": "CHC* → CH* + C*", "times": "2", "rev-vdW-DF2": [-0.45, 0.87, 3.6, 5.2, 6.3], "r²SCAN+rVV10": [-0.57, 0.85, 3.9, 5.4, 6.5], "optB88-vdW": [-0.45, 0.86, 3.7, 5.2, 6.3], "RPBE": [-0.42, 0.87, 3.6, 5.1, 6.3], "bonds_at_the_saddle": "C–C 2.29 Å", "log10_prefactor": 12.8}, {"step": "CH* → C* + H*", "times": "4", "rev-vdW-DF2": [0.28, 1.03, 3.5, 5.2, 6.4], "r²SCAN+rVV10": [0.17, 0.98, 3.9, 5.6, 6.8], "optB88-vdW": [0.35, 1.09, 2.8, 4.6, 5.9], "RPBE": [0.37, 1.1, 2.7, 4.5, 5.9], "bonds_at_the_saddle": "C–H 1.61 Å", "log10_prefactor": 14.2}, {"step": "NH3* + N* → NH2* + NH*", "times": "9", "rev-vdW-DF2": [0.05, 1.18, 1.1, 3.0, 4.3], "r²SCAN+rVV10": [0.06, 1.26, 0.1, 2.2, 3.7], "optB88-vdW": [0.04, 1.16, 1.2, 3.1, 4.4], "RPBE": [0.16, 1.21, 0.7, 2.6, 4.0], "bonds_at_the_saddle": "N–H 1.15 Å, N–H 1.61 Å", "log10_prefactor": 13.3}, {"step": "NH2* → NH* + H*", "times": "9", "rev-vdW-DF2": [-0.28, 0.91, 5.2, 6.6, 7.6], "r²SCAN+rVV10": [-0.34, 0.91, 5.1, 6.5, 7.6], "optB88-vdW": [-0.22, 0.98, 4.4, 6.0, 7.1], "RPBE": [-0.19, 1.01, 4.0, 5.7, 6.8], "bonds_at_the_saddle": "N–H 1.41 Å", "log10_prefactor": 14.6}, {"step": "NH* → H* + N*", "times": "18", "rev-vdW-DF2": [0.08, 1.17, 2.4, 4.3, 5.7], "r²SCAN+rVV10": [-0.01, 1.18, 2.2, 4.2, 5.6], "optB88-vdW": [0.15, 1.23, 1.8, 3.8, 5.3], "RPBE": [0.13, 1.2, 2.0, 4.0, 5.4], "bonds_at_the_saddle": "N–H 1.46 Å", "log10_prefactor": 14.6}, {"step": "C* + N* → CN*", "times": "9", "rev-vdW-DF2": [0.47, 1.88, -6.2, -2.8, -0.4], "r²SCAN+rVV10": [0.58, 2.05, -8.1, -4.3, -1.6], "optB88-vdW": [0.36, 1.87, -6.2, -2.8, -0.3], "RPBE": [0.3, 1.81, -5.5, -2.2, 0.2], "bonds_at_the_saddle": "C–N 1.84 Å", "log10_prefactor": 13.7}, {"step": "CN* + H* → HCN*", "times": "9", "rev-vdW-DF2": [-0.02, 0.82, 4.6, 6.1, 7.2], "r²SCAN+rVV10": [0.11, 0.87, 4.0, 5.6, 6.8], "optB88-vdW": [-0.05, 0.84, 4.4, 5.9, 7.0], "RPBE": [-0.04, 0.81, 4.6, 6.1, 7.2], "bonds_at_the_saddle": "C–H 1.44 Å", "log10_prefactor": 13.3}, {"step": "HCN* → HCN(g)", "times": "9", "rev-vdW-DF2": [1.53, 1.53, 0.9, 3.6, 5.5], "r²SCAN+rVV10": [1.79, 1.79, -1.9, 1.4, 3.6], "optB88-vdW": [1.42, 1.42, 2.1, 4.7, 6.4], "RPBE": [0.79, 0.79, 8.8, 10.2, 11.1], "log10_prefactor": 17.1}, {"step": "2 H* → H2*, with no saddle by assumption", "times": "23/2", "values": "as above"}, {"step": "H2* → H2(g)", "times": "23/2", "values": "as above"}]}]}, "competing_reactions": {"fastest_steps_of_each_reactant_and_ligand": {"Rh(CH2CHCHCH2)(Cp)*": [{"step": "Rh(CH2CHCHCH2)(Cp)* → Rh(CH2CHCHCH2)* + (Cp)*", "values": "as above"}, {"step": "Rh(CH2CHCHCH2)(Cp)* → Rh(cyclo[CCHCHCHCH])(CH2CHCHCH2)* + H*", "rev-vdW-DF2": [-0.86, 0.54, 8.0, 8.8, 9.4], "r²SCAN+rVV10": [-1.03, 0.54, 7.9, 8.8, 9.3], "optB88-vdW": [-0.76, 0.58, 7.6, 8.4, 9.1], "RPBE": [-0.59, 0.69, 6.4, 7.4, 8.2], "bonds_at_the_saddle": "C–H 1.60 Å", "log10_prefactor": 13.5}, {"step": "Rh(CH2CHCHCH2)(Cp)* → Rh(CH2CHCHCH)(Cp)* + H*", "note": "Its top is the highest of several saddles.", "rev-vdW-DF2": [-0.66, 0.63, 7.7, 8.6, 9.2], "r²SCAN+rVV10": [-0.72, 0.57, 8.3, 9.0, 9.6], "optB88-vdW": [-0.61, 0.76, 6.3, 7.4, 8.1], "RPBE": [-0.7, 0.95, 4.3, 5.7, 6.7], "bonds_at_the_saddle": "C–H 1.59 Å", "log10_prefactor": 14.1}, {"step": "Rh(CH2CHCHCH2)(Cp)* → Rh(CH2CHCHCH2)Cp(g)", "rev-vdW-DF2": [2.83, 2.83, -12.5, -7.3, -3.7], "r²SCAN+rVV10": [3.29, 3.29, -17.4, -11.3, -7.1], "optB88-vdW": [2.8, 2.8, -12.2, -7.0, -3.4], "RPBE": [0.57, 0.57, 11.6, 12.6, 13.1], "log10_prefactor": 17.6}], "NH3*": [{"step": "NH3* → NH3(g)", "rev-vdW-DF2": [1.14, 1.14, 4.3, 6.2, 7.5], "r²SCAN+rVV10": [1.26, 1.26, 3.0, 5.1, 6.5], "optB88-vdW": [1.13, 1.13, 4.4, 6.2, 7.5], "RPBE": [0.59, 0.59, 10.1, 11.0, 11.6], "log10_prefactor": 16.2}, {"step": "NH3* + NH* → 2 NH2*", "rev-vdW-DF2": [0.42, 1.15, 1.4, 3.3, 4.6], "r²SCAN+rVV10": [0.39, 1.19, 1.0, 2.9, 4.3], "optB88-vdW": [0.41, 1.15, 1.4, 3.3, 4.6], "RPBE": [0.48, 1.18, 1.1, 3.1, 4.4], "bonds_at_the_saddle": "N–H 1.21 Å, H–N 1.38 Å", "log10_prefactor": 13.4}, {"step": "NH3* + N* → NH2* + NH*", "values": "as above"}, {"step": "NH3* → NH2* + H*", "rev-vdW-DF2": [0.13, 1.37, -0.7, 1.6, 3.2], "r²SCAN+rVV10": [0.05, 1.38, -0.8, 1.5, 3.1], "optB88-vdW": [0.19, 1.42, -1.3, 1.1, 2.7], "RPBE": [0.29, 1.52, -2.3, 0.2, 2.0], "bonds_at_the_saddle": "N–H 1.43 Å", "log10_prefactor": 13.6}], "CH2CHCHCH2*": [{"step": "CH2CHCHCH2* → CH2CHCCH2* + H*", "rev-vdW-DF2": [-0.04, 0.43, 9.8, 10.3, 10.7], "r²SCAN+rVV10": [-0.06, 0.43, 9.8, 10.3, 10.7], "optB88-vdW": [0.06, 0.53, 8.7, 9.5, 10.0], "RPBE": [0.1, 0.58, 8.2, 9.0, 9.6], "bonds_at_the_saddle": "C–H 1.61 Å", "log10_prefactor": 14.1}, {"step": "CH2CHCHCH2* → CH2CHCHCH* + H*", "rev-vdW-DF2": [-0.11, 0.5, 8.8, 9.5, 10.0], "r²SCAN+rVV10": [-0.14, 0.5, 8.7, 9.4, 9.9], "optB88-vdW": [-0.01, 0.6, 7.7, 8.6, 9.2], "RPBE": [0.05, 0.65, 7.2, 8.1, 8.8], "bonds_at_the_saddle": "C–H 1.59 Å", "log10_prefactor": 13.8}, {"step": "CH2CHCHCH2* → CH2CHCHCH2(g)", "rev-vdW-DF2": [2.32, 2.32, -6.1, -2.0, 1.0], "r²SCAN+rVV10": [2.73, 2.73, -10.5, -5.5, -2.1], "optB88-vdW": [2.23, 2.23, -5.2, -1.1, 1.7], "RPBE": [0.99, 0.99, 8.0, 9.7, 10.9], "log10_prefactor": 18.4}], "(Cp)*": [{"step": "(Cp)* → cyclo[CCHCHCHCH]* + H*", "rev-vdW-DF2": [0.69, 1.13, 2.8, 4.7, 6.0], "r²SCAN+rVV10": [0.66, 1.16, 2.6, 4.5, 5.9], "optB88-vdW": [0.74, 1.19, 2.3, 4.2, 5.6], "RPBE": [0.74, 1.19, 2.3, 4.2, 5.6], "bonds_at_the_saddle": "C–H 1.71 Å", "log10_prefactor": 14.7}, {"step": "(Cp)* → CHCHCHCHCH*", "values": "as above"}]}, "the_precursor_alone": {"about": "One dose and purge of the precursor on the clean face at 400 °C, in rev-vdW-DF2's simulation.", "gases_given_off_less_taken_up_per_nm2": {"H2(g)": 5.2, "Rh(CH2CHCHCH2)Cp(g)": -1.8, "CpH(g)": 0.04, "CH2CHCHCH2(g)": 0.021}, "left_on_each_nm2": {"CCHCHCHC*": 1.8, "CCHCHC*": 1.7}, "one_of_its_routes": "Rh(CH2CHCHCH2)Cp(g) → Rh(s) + CCHCHCHC* + CCHCHC* + 3 H2(g)", "steps": [{"step": "Rh(CH2CHCHCH2)Cp(g) → Rh(CH2CHCHCH2)(Cp)*", "values": "as above"}, {"step": "Rh(CH2CHCHCH2)(Cp)* → Rh(CH2CHCHCH2)* + (Cp)*", "values": "as above"}, {"step": "(Cp)* → CHCHCHCHCH*", "values": "as above"}, {"step": "Rh(CH2CHCHCH2)* → Rh(CH2CHCHCH)* + H*", "values": "as above"}, {"step": "Rh(CH2CHCHCH)* → Rh* + CH2CHCHCH*", "values": "as above"}, {"step": "CHCHCHCHCH* → CHCHCHCHC* + H*", "values": "as above"}, {"step": "CHCHCHCHC* → CCHCHCHC* + H*", "values": "as above"}, {"step": "CH2CHCHCH* → CH2CHCHC* + H*", "values": "as above"}, {"step": "CH2CHCHC* → CHCHCHC* + H*", "values": "as above"}, {"step": "CHCHCHC* → CCHCHC* + H*", "values": "as above"}, {"step": "2 H* → H2*, with no saddle by assumption", "times": "3", "values": "as above"}, {"step": "H2* → H2(g)", "times": "3", "values": "as above"}, {"step": "Rh* → Rh(s)", "values": "as above"}]}, "by_thermodynamics": {"about": "Each reactant's most favourable overall reaction by itself or with the film, whatever its rate, among the calculated solids and this network's gases, by rev-vdW-DF2's free energy at 300 °C.", "Rh(CH2CHCHCH2)Cp": {"reaction": "Rh(CH2CHCHCH2)Cp(g) → Rh(s) + 25/4 C(s) + 11/4 CH4(g)", "electronic energy, and free energy at 200, 300 and 400 °C with each gas at 1 bar, in eV": {"rev-vdW-DF2": [-4.74, -5.7, -5.88, -6.05], "r²SCAN+rVV10": [-4.87, -5.83, -6.01, -6.18], "optB88-vdW": [-4.88, -5.84, -6.02, -6.19], "RPBE": [-3.77, -4.73, -4.91, -5.08]}, "agreement": "The functionals agree on the sign at 300 °C, where they differ by up to 1.11 eV, or 19% of its mean size."}, "NH3": {"reaction": "NH3(g) → 3/2 H2(g) + 1/2 N2(g)", "electronic energy, and free energy at 200, 300 and 400 °C with each gas at 1 bar, in eV": {"rev-vdW-DF2": [0.84, -0.01, -0.12, -0.24], "r²SCAN+rVV10": [0.99, 0.14, 0.03, -0.09], "optB88-vdW": [0.77, -0.08, -0.19, -0.31], "RPBE": [0.8, -0.05, -0.16, -0.28]}, "agreement": "The functionals disagree on the sign at 300 °C, where they differ by up to 0.22 eV, or 176% of its mean size."}}, "decomposition_in_the_gas": {"method": "Single points in Gaussian bases in our DFT code, on PBE0-D3(BJ) structures, for the single steps that a search with the learned potential OrbMol-v2 found likeliest. Saddles have transition-state theory's rates, and bonds that break without one a ceiling, from rejoining at every collision. The rates are for 10 Pa of the vapour in 100 Pa of N2, and are forward ones alone, so less is lost where the products rejoin. Surfaces, chains and routes of several steps aren't counted, and can be far faster. Against 5 measured rates of silanes' and aluminium alkyls' eliminations at high pressure, the rates were off by a mean factor of 18.1 in ωB97M-V, 19.8 in PBE0-D3(BJ) and 86.0 in r²SCAN-D4. As free-energy barriers, in ωB97M-V, 8 differences between them of over 0.2 eV (0.68 on average) were 29% off, and 100% had the right sign. So ωB97M-V missed our pass mark (tenfold, with differences under 50% off and 85% right in sign). No transition metal's rate was checked, nor the slowing at low pressure. These rates aren't in the simulation.", "Rh(CH2CHCHCH2)Cp": {"fastest_at_400_°C": "Rh(CH2CHCHCH2)Cp → RhCp + CH2CHCHCH2", "doubts": ["Some of these results are doubtful; see the notes after them."], "log10 of a ceiling on the calculated channels' forward rate per second at 200, 300 and 400 °C": {"ωB97M-V": [-13.3, -7.4, -3.3], "PBE0-D3(BJ)": [-15.5, -9.2, -4.9], "r²SCAN-D4": [-17.8, -11.2, -6.5], "ωB97M(2)": [-20.0, -13.0, -8.1], "CCSD(T)": [-18.4, -11.7, -6.9]}, "notes_on_the_results": {"doubts": ["The fastest channel, Rh(CH2CHCHCH2)Cp → RhCp + CH2CHCHCH2, needs a change of spin, so its real rate may be lower by many powers of ten.", "ωB97M-V's energy of Rh(CH2CHCHCH2)Cp → RhCp + CH2CHCHCH2 is 47 kJ/mol below CCSD(T)'s 361 (both electronic), so the main value is unsure."]}}, "NH3": {"fastest_at_400_°C": "NH3 → NH2 + H", "log10 of a ceiling on the calculated channels' forward rate per second at 200, 300 and 400 °C": {"ωB97M-V": [-38.2, -29.6, -23.6], "PBE0-D3(BJ)": [-36.8, -28.6, -22.7], "r²SCAN-D4": [-36.3, -28.1, -22.3], "ωB97M(2)": [-38.4, -29.8, -23.8], "CCSD(T)": [-37.9, -29.4, -23.5]}}}}, "simulated_growth": {"about": "Simulated every 25 °C. Growth is the metal's atoms a nm² in the last cycle, and counts from 0.15. It's unlimited, as in chemical vapour deposition, if it's over 30 or if a dose of the precursor by itself still deposits over a quarter as much after 200 to 1,900 s of it, on the shared steps, which lack any traps or routes that this cycle's add. That deposit may then still be changing, by tenfold or more. What one reactant deposits otherwise is named at about that share, and etching is a net loss of the metal. Such rates assume an endless supply of gas. Self-limited growth needn't be saturated, since the cycle may clear the residues that stop a reactant by itself. A window is where growth is self-limited, the metal's share of the deposit is within 9 at.% of the film's, the precursor doesn't go on depositing with its residues, and no foreign solid is named. One is named only if it's favoured at the end of every dose (in unlimited growth, of the precursor's), among the elements and the incomplete set of compounds, nearly all binary, that were calculated. The face also has to hold over one atom a nm² of each of its foreign elements, even if only in whole ligands, so a solid may be favoured within a window too. Of several, the one that gains most for each of its atoms is named, though another may be more stable. Wherever growth passed those tests as self-limited, up to five cycles were also run with the precursor's dose 100 times as long, and likewise with that of any co-reactant with Al or Zn. The precursor's part of a deposit is its metal, and that co-reactant's is all the rest. Unless that part was then under 4.5 atoms a nm², or under 7.5 times the usual growth, whole runs followed with the dose 10 and 100 times as long, and one that swings gives its mean. A rise from one length to the next is steep if each usual dose's length adds over 0.15 atoms a nm², and over a quarter of the usual growth. Growth doesn't count as self-limited where that part passes 45 atoms a nm² (80 for the precursor on a metal, with a co-reactant of Si or B, or with one of Al or Zn where the precursor alone deposits under 0.15) with or after a steep rise, even if it then levels off. Where the hundredfold dose gave under 45, but over 13.5 and over 22.5 times the usual growth, a dose 1,000 times as long was run too, which counts only if its own rise is steep. All those runs start from the clean face, which a longer dose can poison sooner, so a rise can be missed. The amounts are given up to 400 °C, and not for the further runs. All four functionals put every checked deposition from a halide, a carbonyl or RuO4 too far uphill, by about half of its enthalpy's mean size, so a lack of growth, or etching, may be false even where they agree.", "doubt": "As the precursor lands, a ligand already lets go of much of its hold on the metal, so its binding includes that, and its first barriers aren't those of the whole molecule. Whether a search finds such a form is partly chance, and can make similar precursors' binding differ by over 2 eV. The precursor's carbon has no sink in the model's main runs, so any that stays shuts the face, and limits the growth by assumption. A lack of deposition by the precursor alone, or a window's upper end, is therefore no sign that it's stable. In the other limit, if its carbon can also become graphite with no barrier, which may be too easy, the precursor alone first goes on depositing at 450 °C in rev-vdW-DF2. Only bare C atoms and chains become graphite, so any other fragments can jam the face, and delay that by over 100 K. Whether rev-vdW-DF2 has a window rests on which adsorbates are assumed to crowd each other.", "rev-vdW-DF2": {"outcomes": {"50 to 375 °C": "no growth of Rh, with solid C favoured", "400 to 600 °C": "self-limited growth", "625 °C": "growth; the deposit rises steeply with a longer dose of Rh(CH2CHCHCH2)Cp, to several layers", "650 °C": "unlimited growth, with solid C favoured"}, "°C": [100, 150, 200, 250, 300, 350, 400], "Rh in a cycle": [0, 0, 0, 0, 0, 0, 1.8], "Rh from the precursor alone, with no sink for its carbon": [0, 0, 0, 0, 0, 0, 0.0073], "Rh from the precursor alone, if its residues can form solids, and its carbon graphite, with no barrier": [0, 0, 0, 0, 0.0086, 0, 0], "still_changing_in_the_last_cycle": "325 °C", "C left in broken ligands by its first dose": [12, 13, 14, 15, 15, 16, 16], "at_375_°C_where_the_cycles_give_no_growth": {"left_on_each_nm2": {"N*": 5.3, "CCHCHCHC*": 4.0}, "most_limiting_step": "CCHCHCHC* → CHCHCHC* + C*, in the dose and purge of NH3. Its barrier on the bare face is 1.68 eV. Made ten times faster both ways, it raises the growth a few cycles later from 0.00087 to 0.098, the most of 35 tried that pile up no residue. Over the last 20 of 200 more cycles the mean growth is 0.13 with that haste, and 0.00087 without."}}, "r²SCAN+rVV10": {"outcomes": {"50 to 400 °C": "no growth of Rh, with solid C favoured", "425 to 625 °C": "self-limited growth", "650 °C": "unlimited growth, with solid C favoured"}, "°C": [100, 150, 200, 250, 300, 350, 400], "Rh in a cycle": [0, 0, 0, 0, 0, 0.0076, 0], "Rh from the precursor alone, with no sink for its carbon": [0, 0, 0, 0, 0, 0, 0], "Rh from the precursor alone, if its residues can form solids, and its carbon graphite, with no barrier": [0, 0, 0, 0, 0.011, 0, 0], "C left in broken ligands by its first dose": [15, 15, 15, 16, 17, 17, 18], "at_400_°C_where_the_cycles_give_no_growth": {"left_on_each_nm2": {"N*": 5.8, "CCHCHCHC*": 4.0}, "most_limiting_step": "CCHCHCHC* → CHCHCHC* + C*, in the dose and purge of NH3. Its barrier on the bare face is 1.68 eV. Made ten times faster both ways, it raises the growth a few cycles later from 0.00061 to 0.015, the most of 34 tried that pile up no residue. Over the last 20 of 200 more cycles the mean growth is 0.23 with that haste, and 0.00061 without."}}, "optB88-vdW": {"outcomes": {"50 to 350 °C": "no growth of Rh, with solid C favoured", "375 °C": "self-limited growth, with solid C favoured", "400 to 550 °C": "self-limited growth", "575 °C": "growth; the deposit rises steeply with a longer dose of Rh(CH2CHCHCH2)Cp, to several layers", "600 to 650 °C": "unlimited growth, with solid C favoured"}, "°C": [100, 150, 200, 250, 300, 350, 400], "Rh in a cycle": [0, 0, 0, 0, 0.014, 0, 1.8], "Rh from the precursor alone, with no sink for its carbon": [0.015, 0, 0, 0, 0, 0, 0.0091], "Rh from the precursor alone, if its residues can form solids, and its carbon graphite, with no barrier": [0.015, 0, 0, 0, 0.0079, 0, 0], "still_changing_in_the_last_cycle": "100 and 325 °C", "C left in broken ligands by its first dose": [7.2, 12, 13, 14, 14, 14, 14], "at_350_°C_where_the_cycles_give_no_growth": {"left_on_each_nm2": {"N*": 5.8, "CCHCHCHC*": 4.0}, "most_limiting_step": "CCHCHCHC* → CHCHCHC* + C*, in the dose and purge of NH3. Its barrier on the bare face is 1.69 eV. Made ten times faster both ways, it raises the growth a few cycles later from 0.00031 to 0.0056, the most of 1 tried that pile up no residue. Over the last 20 of 200 more cycles the mean growth is 0.019 with that haste, and 0.00015 without."}}, "RPBE": {"outcomes": {"50 to 650 °C": "no growth of Rh, with solid C favoured"}, "°C": [100, 150, 200, 250, 300, 350, 400], "Rh in a cycle": [0, 0, 0, 0, 0, 0, 0], "Rh from the precursor alone, with no sink for its carbon": [0, 0, 0, 0, 0, 0, 0], "Rh from the precursor alone, if its residues can form solids, and its carbon graphite, with no barrier": [0, 0, 0, 0.0086, 0, 0.059, 1.7], "C left in broken ligands by its first dose": [4.3, 8.5, 9.8, 11, 10, 8.9, 7.5], "at_400_°C_where_the_cycles_give_no_growth": {"left_on_each_nm2": {"C*": 3.7, "C2*": 0.39}, "most_limiting_step": "NH3* → NH2* + H*, in the dose and purge of NH3. Its barrier on the bare face is 1.52 eV. Made ten times faster both ways, it raises the growth a few cycles later from 0.00072 to 0.0098, the most of 29 tried that pile up no residue. Over the last 20 of 200 more cycles the mean growth is 0.0092 with that haste, and 0.0013 without."}}, "rev-vdW-DF2, if every adsorbate crowds every other": {"50 to 500 °C": "no growth of Rh, with solid C favoured", "525 to 650 °C": "unlimited growth, with solid C favoured"}}, "one_simulated_cycle": {"about": "Cycle 4 of rev-vdW-DF2's simulation at 400 °C, on each nm². Only the largest amounts are given.", "doses": [{"dose": "Rh(CH2CHCHCH2)Cp", "gases_given_off_less_taken_up": {"H2(g)": 5.2, "Rh(CH2CHCHCH2)Cp(g)": -1.8, "HCN(g)": 0.87, "N2(g)": 0.052, "CpH(g)": 0.04, "CH2CHCHCH2(g)": 0.022}, "left_after_its_purge": {"N*": 3.9, "CCHCHCHC*": 1.8, "CCHCHC*": 1.4, "C2*": 0.23}}, {"dose": "NH3", "gases_given_off_less_taken_up": {"H2(g)": 26, "NH3(g)": -20, "HCN(g)": 15, "N2(g)": 1.8, "C2H2(g)": 0.0078}, "left_after_its_purge": {"N*": 4.8, "CN*": 0.054}}]}, "simulated_window_up_to_400_°C": {"rev-vdW-DF2": "400 °C", "r²SCAN+rVV10": "none", "optB88-vdW": "400 °C", "RPBE": "none", "agreement": "The functionals disagree on whether there is one.", "rev-vdW-DF2, if every adsorbate crowds every other": "none", "what the precursor's own deposition leaves of each window if its carbon can also become graphite with no barrier": {"rev-vdW-DF2": "400 °C", "optB88-vdW": "400 °C"}, "caveat": "Within rev-vdW-DF2's window, a long dose of the precursor by itself favours solid C. It might go on decomposing on that solid, which the model can't show, so a real window may end far lower.", "solids_within_a_cycle": "At 400 °C rev-vdW-DF2 favours solid C after Rh(CH2CHCHCH2)Cp, by 1.01 eV an atom. The model keeps such atoms on top, for another dose to remove, so a real film may be less pure, or that solid.", "self-limited growth, without the window's other conditions": {"rev-vdW-DF2": "400 °C", "r²SCAN+rVV10": "none", "optB88-vdW": "375 to 400 °C", "RPBE": "none"}}}